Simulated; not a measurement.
{"molecule": "RhH(CO)3", "what": "How tricarbonylhydridorhodium ionises, takes up an electron and breaks into ions, in the gas", "formula": "C3HO3Rh", "ligands": {"CO": "carbonyl"}, "about": "Each species is calculated as one molecule in vacuum, in its lowest form found. Molecules are chosen to fill series, and some have never been made.", "series": ["The ions of MH(CO)3, in the gas", "The ions of Rh(CO)3X, in the gas", "The ions of RhH(CO)ₙ, in the gas", "Ions by the loss of H from MH(CO)3, in the gas", "Ions by the loss of X from Rh(CO)3X, in the gas", "Ions by the loss of H from RhH(CO)ₙ, in the gas", "Ions by the loss of CO from MH(CO)3, in the gas", "Ions by the loss of CO from Rh(CO)3X, in the gas", "Ions by the loss of CO from RhH(CO)ₙ, in the gas"], "method": {"program": "PySCF 2.15.1, with density fitting. Our own code converges most of its orbitals, by direct minimisation, moves the atoms, and does some of its sums in a faster order.", "structures": "Relaxed in ωB97X-D3(BJ) and def2-TZVP (def2-SVP on C and H past 12 atoms), with core potentials beyond Kr, and with diffuse s and p functions for an anion. Differences of its forces gave the harmonic vibrations. Hirshfeld's charges and spins rest on spherical, spin-restricted Hartree–Fock atoms in their ground configurations, with fractional fillings.", "search": "A neutral's shapes, conformers and spins were searched with the learned potential OrbMol-v2, and then with DFT. Each ion was relaxed in its likely spins, first in def2-SVP, from the neutral's structure, from forms that the potential proposed and, with up to 8 atoms, from stretched and bent ones. It's the lowest form that any start reached, even if its bonds changed. Other isomers weren't searched for, and may lie lower.", "energies": "Differences of single points on those structures, with all electrons and scalar relativity (X2C), in x2c-TZVPPall with diffuse s, p and d functions (on H, x2c-TZVPall with a diffuse s). Each electronic state is the lowest found in ωB97X-D3(BJ), and the other methods start from it. Open shells are unrestricted, and so is a singlet where that was found to lower it. The main method is ωB97M-V, whose VV10 term is added after convergence, and B2GP-PLYP is a double hybrid. Each species has the spin that is lowest in ωB97M-V, unless all three other functionals put another lower. PBE0, and r²SCAN more so, tend to spread a hole or an extra electron too widely, which makes such ions too stable. An anion counts only if it holds its electron, in ωB97M-V and at its own structure, since the energy of one that doesn't depends on the basis.", "CCSD(T)": "On BHandHLYP's determinant of the same state, in x2c-QZVPPall with diffuse s to f functions (on H, x2c-TZVPPall with diffuse s and p). The empty orbitals are cut to the natural ones with fillings over about 10⁻⁴, and MP2 adds the rest. The valence is correlated, with the outer core of groups 1 to 12 and the filled d shell of groups 13 and 14. It isn't extrapolated to a complete basis.", "shared_terms": "Every method's value includes the same spin–orbit shift, from two-component X2C with Boettger's screening, in a split-valence basis, with 30% exact and 70% non-collinear Slater exchange, whose spin part is scaled where a transition metal's spin would otherwise change. In tests that scaling itself lowered a state by up to 0.14 eV (2% of an ionisation energy), and which states had it isn't recorded. The shift can also miss much of a degenerate level's lowering, which matters most in small radicals of heavy metals. Adiabatic values and thresholds are for 0 K, with the same unscaled zero-point energies. Vertical ones have none. An affinity is positive where the anion lies below the neutral.", "neutrals_whose_search_was_refined_in_PBE0-D3(BJ)_in_dft": ["Rh(CO)3", "RhH(CO)2", "CO"]}, "checks_against_measurements": ["On 24 measured vertical ionisation energies of transition metals' compounds (d⁰ and d¹⁰ halides and oxides, metallocenes and two carbonyls), ωB97M-V is off by a mean of 0.22 eV (2.3%), which passes the limit of 5% that was set beforehand, as do its trends. It had no case like this one, so this counts as unchecked.", "On 23 measured adiabatic ionisation energies of transition metals' compounds (small oxides, carbonyls, Cp compounds and three monofluorides), ωB97M-V is off by a mean of 0.22 eV (2.9%), which passes the limit of 5% that was set beforehand, as do its trends. It had no case like this one, so this counts as unchecked.", "On 36 measured adiabatic electron affinities of transition metals' compounds (mostly oxides and carbonyls, with only two halides), ωB97M-V is off by a mean of 0.20 eV (9.8%), which passes the limit of 12% that was set beforehand, as do its trends. It had no case like this one, so this counts as unchecked.", "On 14 measured vertical detachment energies (two thirds of them of metal halides' closed-shell anions), ωB97M-V is off by a mean of 0.13 eV (2.7%), but that is too few to judge. It gave no value for 1 more. Its mean signed error is -2.0%, and its largest is 0.22 eV. Its differences between related molecules are 17% off, and 5 of the 5 that are clearly not zero have the right sign. The other methods' mean errors are PBE0-D3(BJ) 11.1% on 14, r²SCAN-D4 15.0% on 14, B2GP-PLYP-D3(BJ) 5.4% on 14, CCSD(T) 1.2% on 14.", "On 16 measured thresholds of dissociative ionisation (of halomethanes, three hydrides and three carbonyls), ωB97M-V is off by a mean of 0.25 eV (2.1%), which passes the limit of 3% that was set beforehand, as do its trends. It had no case like this one, so this counts as unchecked.", "Vertical affinities and the other thresholds have no check of their own."], "check_of_the_search": "120 of these molecules, of up to 25 atoms, were drawn at random and calculated again from other starts, with twice the search. Of 63 main-group ones, 59 kept their ionisation energies and adiabatic affinity within 0.05 eV (about 0.5% of an ionisation energy), and in 1 a value changed by over 0.2 eV or only one search found the ion. Of 57 with a transition metal, 54 kept their ionisation energies and adiabatic affinity within 0.05 eV (about 0.5% of an ionisation energy), and in none a value changed by over 0.2 eV or only one search found the ion.", "check_in_a_second_code": "Psi4 1.11 repeated ωB97M-V's single points for 56 small molecules drawn at random, from its own first guess and with no search for the electronic state. Of 99 adiabatic ionisation energies and affinities, 88 agree within 0.02 eV (about 0.2% of an ionisation energy, or 1% of an affinity), and 9 differ by over 0.1 eV. In 8 of those Psi4's total energies are the higher, as they would be if it stopped in a higher state. The median difference is 0.3 meV. ", "ionisation": {"vertical_ionisation_energy": {"eV": {"ωB97M-V": 8.47, "PBE0-D3(BJ)": 8.56, "r²SCAN-D4": 8.69, "B2GP-PLYP-D3(BJ)": 8.78, "CCSD(T)": 8.6}, "agreement": "They agree on its sign, and span 0.31 eV (4% of ωB97M-V's).", "of_which_eV": {"spin–orbit": -0.02}}, "adiabatic_ionisation_energy": {"eV": {"ωB97M-V": 8.19, "PBE0-D3(BJ)": 8.42, "r²SCAN-D4": 8.63, "B2GP-PLYP-D3(BJ)": 8.63, "CCSD(T)": 8.42}, "agreement": "They agree on its sign, and span 0.44 eV (5% of ωB97M-V's).", "of_which_eV": {"zero-point": 0.02, "spin–orbit": -0.02}}, "the_ion's_relaxation_from_the_neutral's_structure_in_ωB97M-V_eV": -0.3, "the_orbital_that_is_emptied_in_ωB97M-V": {"percent_on": {"Rh 4d": 80, "Rh 5s": 14}, "rms_radius_Å": 1.2, "without_that_electron_it_is_a": "doublet"}}, "attachment": {"vertical_electron_affinity": {"eV": {"ωB97M-V": 0.8, "PBE0-D3(BJ)": 1.02, "r²SCAN-D4": 1.14, "B2GP-PLYP-D3(BJ)": 0.89, "CCSD(T)": 0.82}, "agreement": "They agree on its sign, and span 0.34 eV (42% of ωB97M-V's).", "of_which_eV": {"spin–orbit": 0.0}}, "adiabatic_electron_affinity": {"eV": {"ωB97M-V": 1.0, "PBE0-D3(BJ)": 1.25, "r²SCAN-D4": 1.54, "B2GP-PLYP-D3(BJ)": 1.38, "CCSD(T)": 1.15}, "agreement": "They agree on its sign, and span 0.54 eV (54% of ωB97M-V's).", "of_which_eV": {"zero-point": 0.05, "spin–orbit": 0.01}}, "anion's_vertical_detachment_energy": {"eV": {"ωB97M-V": 2.03, "PBE0-D3(BJ)": 2.2, "r²SCAN-D4": 2.32, "B2GP-PLYP-D3(BJ)": 2.23, "CCSD(T)": 2.07}, "agreement": "They agree on its sign, and span 0.29 eV (14% of ωB97M-V's).", "of_which_eV": {"spin–orbit": 0.0}}, "the_ion's_relaxation_from_the_neutral's_structure_in_ωB97M-V_eV": -0.14, "the_extra_electron's_orbital_in_the_relaxed_anion_in_ωB97M-V": {"percent_on": {"C 2p": 33, "Rh 4d": 22, "H 1s": 20, "O 2p": 13, "Rh 5s": 4, "beyond the free atoms' filled and partly filled shells": 6}, "rms_radius_Å": 2.1, "without_that_electron_it_is_a": "singlet"}}, "breaking": {"a_threshold_is": "The least energy that an electron has to bring, for two parts at rest in their lowest forms. An ion can appear later than that, since no barrier or rate of breaking is calculated, and attachment happens only at the molecule's resonances, which aren't calculated either. A negative threshold means that the step gives out energy. To break a bond into neutrals or an ion pair, an electron usually has to excite the molecule first, which can take several eV more than the energy given. Only the breaks that are listed were calculated, and another, such as one within a ligand or the loss of H2 or HX, may need less.", "breaks": [{"parts": [{"species": "Rh(CO)3", "name": "tricarbonylrhodium", "spins": {"Rh(CO)3": "doublet", "Rh(CO)3⁺": "singlet", "Rh(CO)3⁻": "singlet"}, "in_ωB97M-V_eV": {"adiabatic ionisation energy": 7.27, "adiabatic electron affinity": 2.15}}, {"species": "H", "name": "hydrogen atom", "spins": {"H": "doublet", "H⁺": "singlet", "H⁻": "singlet"}, "in_ωB97M-V_eV": {"adiabatic ionisation energy": 13.45, "adiabatic electron affinity": 0.76}}], "thresholds": [{"bond dissociation energy at 0 K": "RhH(CO)3 → Rh(CO)3 + H", "eV": {"ωB97M-V": 3.06, "PBE0-D3(BJ)": 2.91, "r²SCAN-D4": 2.96, "B2GP-PLYP-D3(BJ)": 2.96, "CCSD(T)": 3.08}, "agreement": "They agree on its sign, and span 0.17 eV (6% of ωB97M-V's).", "of_which_eV": {"zero-point": -0.23, "spin–orbit": 0.0}}, {"dissociative ionisation": "e⁻ + RhH(CO)3 → Rh(CO)3⁺ + H + 2 e⁻", "eV": {"ωB97M-V": 10.33, "PBE0-D3(BJ)": 10.43, "r²SCAN-D4": 10.68, "B2GP-PLYP-D3(BJ)": 10.58, "CCSD(T)": 10.48}, "agreement": "They agree on its sign, and span 0.35 eV (3% of ωB97M-V's).", "of_which_eV": {"zero-point": -0.18, "spin–orbit": 0.0}, "dissociation_energy_of_RhH(CO)3⁺_into_these_in_ωB97M-V_eV": 2.15}, {"dissociative ionisation": "e⁻ + RhH(CO)3 → Rh(CO)3 + H⁺ + 2 e⁻", "eV": {"ωB97M-V": 16.51, "PBE0-D3(BJ)": 16.55, "r²SCAN-D4": 16.56, "B2GP-PLYP-D3(BJ)": 16.54, "CCSD(T)": 16.68}, "agreement": "They agree on its sign, and span 0.17 eV (1% of ωB97M-V's).", "of_which_eV": {"zero-point": -0.23, "spin–orbit": 0.0}, "dissociation_energy_of_RhH(CO)3⁺_into_these_in_ωB97M-V_eV": 8.33}, {"dissociative attachment": "e⁻ + RhH(CO)3 → Rh(CO)3⁻ + H", "eV": {"ωB97M-V": 0.91, "PBE0-D3(BJ)": 0.6, "r²SCAN-D4": 0.44, "B2GP-PLYP-D3(BJ)": 0.26, "CCSD(T)": 0.69}, "agreement": "They agree on its sign, and span 0.65 eV (71% of ωB97M-V's).", "of_which_eV": {"zero-point": -0.25, "spin–orbit": 0.0}, "dissociation_energy_of_RhH(CO)3⁻_into_these_in_ωB97M-V_eV": 1.91}, {"dissociative attachment": "e⁻ + RhH(CO)3 → Rh(CO)3 + H⁻", "eV": {"ωB97M-V": 2.3, "PBE0-D3(BJ)": 2.33, "r²SCAN-D4": 2.28, "B2GP-PLYP-D3(BJ)": 2.45, "CCSD(T)": 2.36}, "agreement": "They agree on its sign, and span 0.17 eV (7% of ωB97M-V's).", "of_which_eV": {"zero-point": -0.23, "spin–orbit": 0.0}, "dissociation_energy_of_RhH(CO)3⁻_into_these_in_ωB97M-V_eV": 3.3}, {"ion pair": "e⁻ + RhH(CO)3 → Rh(CO)3⁺ + H⁻ + e⁻", "eV": {"ωB97M-V": 9.57, "PBE0-D3(BJ)": 9.84, "r²SCAN-D4": 10.0, "B2GP-PLYP-D3(BJ)": 10.07, "CCSD(T)": 9.76}, "agreement": "They agree on its sign, and span 0.50 eV (5% of ωB97M-V's).", "of_which_eV": {"zero-point": -0.18, "spin–orbit": 0.0}}]}, {"parts": [{"species": "RhH(CO)2", "name": "dicarbonylhydridorhodium", "spins": {"RhH(CO)2": "singlet", "RhH(CO)2⁺": "doublet", "RhH(CO)2⁻": "doublet"}, "in_ωB97M-V_eV": {"adiabatic ionisation energy": 7.87, "adiabatic electron affinity": 1.08}}, {"species": "CO", "name": "carbon monoxide", "spins": {"CO": "singlet", "CO⁺": "doublet"}, "in_ωB97M-V_eV": {"adiabatic ionisation energy": 14.21}, "notes": ["No form of CO⁻ was found that holds its electron and lies less than 1 eV above CO, in ωB97X-D3(BJ) and without zero-point energy."]}], "thresholds": [{"bond dissociation energy at 0 K": "RhH(CO)3 → RhH(CO)2 + CO", "eV": {"ωB97M-V": 1.39, "PBE0-D3(BJ)": 1.58, "r²SCAN-D4": 1.68, "B2GP-PLYP-D3(BJ)": 1.58, "CCSD(T)": 1.45}, "agreement": "They agree on its sign, and span 0.29 eV (21% of ωB97M-V's).", "of_which_eV": {"zero-point": -0.09, "spin–orbit": 0.0}}, {"dissociative ionisation": "e⁻ + RhH(CO)3 → RhH(CO)2⁺ + CO + 2 e⁻", "eV": {"ωB97M-V": 9.26, "PBE0-D3(BJ)": 9.65, "r²SCAN-D4": 9.94, "B2GP-PLYP-D3(BJ)": 9.83, "CCSD(T)": 9.54}, "agreement": "They agree on its sign, and span 0.68 eV (7% of ωB97M-V's).", "of_which_eV": {"zero-point": -0.08, "spin–orbit": -0.02}, "dissociation_energy_of_RhH(CO)3⁺_into_these_in_ωB97M-V_eV": 1.07}, {"dissociative ionisation": "e⁻ + RhH(CO)3 → RhH(CO)2 + CO⁺ + 2 e⁻", "eV": {"ωB97M-V": 15.61, "PBE0-D3(BJ)": 15.56, "r²SCAN-D4": 15.51, "B2GP-PLYP-D3(BJ)": 15.61, "CCSD(T)": 15.45}, "agreement": "They agree on its sign, and span 0.16 eV (1% of ωB97M-V's).", "of_which_eV": {"zero-point": -0.09, "spin–orbit": 0.0}, "dissociation_energy_of_RhH(CO)3⁺_into_these_in_ωB97M-V_eV": 7.42}, {"dissociative attachment": "e⁻ + RhH(CO)3 → RhH(CO)2⁻ + CO", "eV": {"ωB97M-V": 0.32, "PBE0-D3(BJ)": 0.33, "r²SCAN-D4": 0.22, "B2GP-PLYP-D3(BJ)": 0.19, "CCSD(T)": 0.19}, "agreement": "They agree on its sign, and span 0.14 eV (44% of ωB97M-V's).", "of_which_eV": {"zero-point": -0.15, "spin–orbit": 0.0}, "dissociation_energy_of_RhH(CO)3⁻_into_these_in_ωB97M-V_eV": 1.31}, {"ion pair": "e⁻ + RhH(CO)3 → RhH(CO)2⁻ + CO⁺ + e⁻", "eV": {"ωB97M-V": 14.53, "PBE0-D3(BJ)": 14.3, "r²SCAN-D4": 14.06, "B2GP-PLYP-D3(BJ)": 14.22, "CCSD(T)": 14.19}, "agreement": "They agree on its sign, and span 0.47 eV (3% of ωB97M-V's).", "of_which_eV": {"zero-point": -0.15, "spin–orbit": 0.0}}]}], "notes": ["In ωB97M-V the lowest dissociative ionisation here is e⁻ + RhH(CO)3 → RhH(CO)2⁺ + CO + 2 e⁻, at 9.26 eV. It's the lowest in the other methods too.", "In ωB97M-V the lowest dissociative attachment here is e⁻ + RhH(CO)3 → RhH(CO)2⁻ + CO, at 0.32 eV. It's the lowest in the other methods too."]}, "structures": [{"species": "RhH(CO)3", "spin": "singlet", "spins_relaxed": ["singlet", "triplet"], "starts_relaxed": {"by the learned potential": 22, "by DFT": 10}, "in_ωB97X-D3(BJ)": {"parts": [{"part": "Rh", "count": 1, "Hirshfeld_charge_e": 0.11}, {"part": "H", "count": 1, "distances_Å": {"Rh–H": 1.609}, "Hirshfeld_charge_e": -0.1}, {"part": "CO", "count": 1, "distances_Å": {"Rh–C": 1.948}, "Hirshfeld_charge_e": -0.02}, {"part": "CO", "count": 2, "distances_Å": {"Rh–C": 1.923}, "Hirshfeld_charge_e": 0.01}], "angles_degrees": {"C–Rh–C": [99, 162], "C–Rh–H": [81, 180]}, "zero_point_energy_eV": 0.857, "harmonic_wavenumbers_cm⁻¹": "36 77 78 234 326 332 387 400 445 448 514 553 633 789 1994 2165 2176 2244", "atoms_Å": "Rh 0.000 0.000 0.000; H -1.362 0.323 -0.793; C 1.649 -0.392 0.961; O 2.607 -0.621 1.519; C 0.724 0.163 -1.774; O 1.087 0.269 -2.840; C -1.224 -0.053 1.483; O -1.994 -0.072 2.311"}}, {"species": "RhH(CO)3⁺", "spin": "doublet", "⟨S²⟩_in_ωB97M-V": 0.75, "starts_relaxed": {"by the learned potential": 21, "by DFT": 7}, "in_ωB97X-D3(BJ)": {"parts": [{"part": "Rh", "count": 1, "Hirshfeld_charge_e": 0.49, "Hirshfeld_spin": 0.97}, {"part": "H", "count": 1, "distances_Å": {"Rh–H": 1.555}, "Hirshfeld_charge_e": -0.02, "Hirshfeld_spin": 0.0}, {"part": "CO", "count": 1, "distances_Å": {"Rh–C": 2.124}, "Hirshfeld_charge_e": 0.17, "Hirshfeld_spin": 0.0}, {"part": "CO", "count": 2, "distances_Å": {"Rh–C": 1.993}, "Hirshfeld_charge_e": 0.18, "Hirshfeld_spin": 0.01}], "angles_degrees": {"C–Rh–C": [98, 164], "C–Rh–H": [82, 180]}, "zero_point_energy_eV": 0.882, "harmonic_wavenumbers_cm⁻¹": "74 84 86 245 285 301 317 338 386 434 486 505 705 873 2166 2294 2311 2337", "atoms_Å": "Rh 0.000 0.000 0.000; H -1.317 0.307 -0.768; C 1.800 -0.414 1.049; O 2.746 -0.629 1.602; C 0.778 0.159 -1.828; O 1.159 0.256 -2.874; C -1.245 -0.056 1.556; O -1.988 -0.077 2.391"}}, {"species": "RhH(CO)3⁻", "spin": "doublet", "⟨S²⟩_in_ωB97M-V": 0.76, "starts_relaxed": {"by the learned potential": 18, "by DFT": 7}, "in_ωB97X-D3(BJ)": {"parts": [{"part": "Rh", "count": 1, "Hirshfeld_charge_e": 0.0, "Hirshfeld_spin": 0.47}, {"part": "H", "count": 1, "distances_Å": {"Rh–H": 1.585}, "Hirshfeld_charge_e": -0.12, "Hirshfeld_spin": 0.1}, {"part": "CO", "count": 3, "distances_Å": {"Rh–C": 1.909}, "Hirshfeld_charge_e": -0.29, "Hirshfeld_spin": 0.14}], "angles_degrees": {"C–Rh–C": [120], "C–Rh–H": [90]}, "zero_point_energy_eV": 0.807, "harmonic_wavenumbers_cm⁻¹": "55 57 75 291 292 323 406 406 447 518 519 539 593 594 1900 1976 1976 2059", "atoms_Å": "Rh 0.000 0.000 0.000; H 0.534 -0.398 1.438; C 0.711 1.759 0.210; O 1.182 2.788 0.446; C 1.075 -1.366 -0.789; O 1.765 -2.219 -1.153; C -1.788 -0.384 0.547; O -2.825 -0.645 0.987"}}], "run_times": ["search over shapes, conformers and spins, with the learned potential OrbMol-v2 (8 atoms): 24 s on 4 vCPUs (AMD EPYC).", "ωB97X-D3(BJ) relaxations of a neutral species, with its vibrations, and its single points in four functionals and with spin–orbit coupling, and its ions at that structure, its Hartree–Fock orbitals and its dipole in small fields, in PySCF, 2 runs (7 to 8 atoms): 674 to 766 s each on 8 vCPUs (AMD EPYC).", "CCSD(T) in a quadruple-zeta basis, in PySCF, 12 runs (7 to 8 atoms): 281 to 2,685 s each on 32 vCPUs (AMD EPYC, Intel Xeon).", "search over the ions' shapes, conformers and spins, with the learned potential OrbMol-v2, 3 runs (6 to 8 atoms): 25 to 43 s each on 4 vCPUs (AMD EPYC).", "ωB97X-D3(BJ) relaxations of a cation, with its vibrations, and its single points in four functionals and with spin–orbit coupling, in PySCF, 2 runs (7 to 8 atoms): 598 to 638 s each on 8 vCPUs (AMD EPYC, Intel Xeon).", "ωB97X-D3(BJ) relaxations of an anion, with its vibrations, and its single points in four functionals and with spin–orbit coupling, in PySCF, 2 runs (7 to 8 atoms): 781 to 1,708 s each on 8 vCPUs (AMD EPYC, Intel Xeon).", "ωB97X-D3(BJ) relaxations of a neutral species, with its vibrations, and its single points in four functionals and with spin–orbit coupling, and its ions at that structure, its Hartree–Fock orbitals and its dipole in small fields, in PySCF, 3 runs (1 to 6 atoms): 6 to 454 s each on 4 vCPUs (AMD EPYC).", "CCSD(T) in a quadruple-zeta basis, in PySCF, 5 runs (1 to 2 atoms): 4 to 11 s each on 4 vCPUs (AMD EPYC).", "ωB97X-D3(BJ) relaxations of a cation, with its vibrations, and its single points in four functionals and with spin–orbit coupling, in PySCF, 3 runs (1 to 6 atoms): 4 to 485 s each on 4 vCPUs (AMD EPYC).", "ωB97X-D3(BJ) relaxations of an anion, with its vibrations, and its single points in four functionals and with spin–orbit coupling, in PySCF, 2 runs (1 to 6 atoms): 4 to 811 s each on 4 vCPUs (AMD EPYC).", "CCSD(T) in a quadruple-zeta basis, in PySCF, 6 runs (6 atoms): 151 to 2,885 s each on 16 vCPUs (AMD EPYC, Intel Xeon).", "ωB97X-D3(BJ) relaxations of an anion, in PySCF (2 atoms): 14 s on 4 vCPUs (AMD EPYC)."]}